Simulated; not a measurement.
{"formula": "YbBe2Si2", "space_group": "P4/nmm", "property": "relaxed structure and formation energy", "method": {"name": "r²SCAN", "program": "dft", "known_error": "On alloys and other crystals with few anions or none in our tests, it missed measured formation enthalpies by 0.05 eV per atom and volumes by 1.5% on average. Its competing phases and elements may have used any of our builds. Put on one zero, their energies agreed within 0.13 meV per atom in nine of ten, but about one magnetic run in fifty ended in another state."}, "notes": ["A learned potential took the relaxation's first steps, and DFT finished it. No distortion of lower symmetry was looked for, except any that an order of spins or orbitals brings, so the crystal may be unstable against one.", "The values with spin–orbit coupling rest on a further run, with no atom moved. All the others leave it out.", "The hull is built from a list of measured and predicted phases of these elements, in the same method. Most of those were relaxed by a learned potential and then loosely by DFT, which in a few left the potential's cell as it was.", "The states at the Fermi level are averaged over about 0.1 eV.", "A label such as Be1 counts that element's sites, in the structure's order.", "The formation energy is relative to fcc Yb, hcp Be and diamond Si.", "Our list of phases has no other structure of this formula, so none was compared.", "r²SCAN binds trivalent Yb too weakly, by about 0.6 eV for each Yb atom beyond its usual error, and divalent YbCl₂ by 0.4, in our tests against measurement. It also puts Yb's filled 4f levels too high, which narrows the gap of a compound of divalent Yb or closes it."], "structure": {"origin_choice": 2, "cell": {"a": 3.846, "c": 9.566}, "sites": [["Yb", "2c", 0.25, 0.25, 0.2515], ["Be", "2a", 0.75, 0.25, 0], ["Be", "2c", 0.25, 0.25, 0.633], ["Si", "2b", 0.75, 0.25, 0.5], ["Si", "2c", 0.25, 0.25, 0.8657]], "relaxed_in": "r²SCAN", "before_relaxation": {"source": "a calculated one from the Alexandria database", "space_group": "P4/nmm", "origin_choice": 2, "cell": {"a": 3.863, "c": 9.636}, "sites": [["Yb", "2c", 0.25, 0.25, 0.2502], ["Be", "2a", 0.75, 0.25, 0], ["Be", "2c", 0.25, 0.25, 0.6336], ["Si", "2b", 0.75, 0.25, 0.5], ["Si", "2c", 0.25, 0.25, 0.8667]]}}, "values": {"formation_energy_eV_per_atom": -0.364, "energy_above_hull_meV_per_atom": 17, "cohesive_energy_eV_per_atom": 4.16, "band_gap_eV": 0.0, "states_at_fermi_level_per_eV_per_atom": 0.21, "unenhanced_sommerfeld_coefficient_mJ_per_K2_per_mol_of_atoms": 0.5, "density_g_per_cm3": 5.8, "volume_Å3_per_atom": 14.15, "magnetic_order": "none", "formation_energy_with_spin_orbit_eV_per_atom": -0.368, "band_gap_with_spin_orbit_eV": 0.0, "states_at_fermi_level_with_spin_orbit_per_eV_per_atom": 0.28, "dimensions_of_bonding": 3, "is_polar": false, "nearest_neighbours_Å": {"Be–Si": 2.23, "Yb–Be": 2.94}, "neighbours": {"Yb": "8 Be (4 at 2.94 and 4 at 3.08 Å) and 8 Si (4 at 2.94 and 4 at 3.06 Å)", "Be1": "4 Si at 2.31 Å, 4 Be at 2.72 Å and 4 Yb at 3.08 Å", "Be2": "5 Si (1 at 2.23 and 4 at 2.31 Å) and 4 Yb at 2.94 Å", "Si1": "4 Be at 2.31 Å, 4 Si at 2.72 Å and 4 Yb at 3.06 Å [distorted cuboctahedron]", "Si2": "5 Be (1 at 2.23 and 4 at 2.31 Å) and 4 Yb at 2.94 Å"}, "shortest_distances_of_other_pairs_Å": {"Yb–Yb": 3.85}, "lowest_mixture_of_other_formulas": [{"formula": "Yb2BeSi3", "space_group": "Fmmm", "share_of_atoms": 0.528, "formation_energy_eV_per_atom": -0.618, "structure_is_by_analogy": true}, {"formula": "YbBe13", "space_group": "Fm-3c", "share_of_atoms": 0.336, "formation_energy_eV_per_atom": -0.163, "structure_is_from": "the Materials Project"}, {"formula": "Si", "share_of_atoms": 0.136}], "energy_above_that_mixture_meV_per_atom": 17}, "notes_on_the_results": {"notes": ["No moments survive from a start with parallel spins.", "Its electrons could fill whole bands, but these overlap the next by at least 0.76 eV."]}, "run_times": {"relaxation_and_ground_state": ["The learned potential PET-MAD, first guess at the structure, which DFT may not use (10 atoms): 11 s on 4 vCPUs (AMD EPYC).", "r²SCAN single point, 4 runs (10 atoms): from 10 s (256 k-points, light settings) to 24 s (648 k-points) on 4 vCPUs (Intel Xeon), summing to 65 s.", "r²SCAN relaxation (10 atoms, 256 k-points, 6 steps): 24 s on 4 vCPUs (Intel Xeon).", "r²SCAN single point with band energies (10 atoms, 294 k-points, bands at 160 k-points): 7 s on 16 vCPUs (Intel Xeon).", "r²SCAN single point with density of states (10 atoms, 128 k-points, 1,024-point k-mesh for the density of states): 19 s on 4 vCPUs (Intel Xeon).", "r²SCAN+SOC single point with density of states (10 atoms, 128 k-points, 1,024-point k-mesh for the density of states): 8 s on 16 vCPUs (AMD EPYC).", "Together these used 12 vCPU-minutes."]}}